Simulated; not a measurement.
{"series": "A free film of a compound in the phase wurtzite (P6₃mc) with (0001) faces, 3 layers of cations thick, at its crystal's own lattice, bare", "what_changes": "the compound", "about": "These values are gathered from the members' own records, and the series may have further members that aren't given here. A pair of members is compared in the methods that have both. The methods disagree on it if two put it in opposite orders, each by more than any stated margin, and it's otherwise too close to tell if one is within that margin. Signs are counted likewise. A percentage is null where the mean size is within the margin. Agreement between methods doesn't show that they're right.", "quantities": [{"quantity": "the film's energy over the compound's usual crystal, in meV per cation", "methods_and_checks": ["Single points, in VASP unless another code is named, on r²SCAN+rVV10 structures that the learned potential PET-MAD searched, at 0 K with static nuclei. One-shot HSE06 is HSE06's energy and levels on r²SCAN+rVV10's orbitals, without self-consistency. r²SCAN+rVV10's bare surface energies, as means over Wulff shapes, against 17 measured on oxides, nearly all by calorimetry on powders: 28% off on average (our mark is 25%), and 7 are too large in size; the changes between them are 79% off (mark 50%), and 37 of 49 go the right way. This missed our marks. The measurements disagree too: monoclinic ZrO2 has 3.45 J/m² by its heat of solution (Radha et al., 2009), and 1.93 by that of adsorbing water (Drazin and Castro, 2015). r²SCAN+rVV10's shifts of the outer atoms, against 18 from diffraction on TiO2, Al2O3, MgO and ZnO: 64% off on average (our mark is 40%), and 12 are too large in size; 16 of 18 have the right sign. This missed our marks. A search with twice the effort, from another seed, found a lower form, by over 0.02 J/m², in 0 of 40 bare films that keep their phase. The largest gain was 0.00 J/m², or 0% of their mean surface energy. The records give the forms so found, but a film with no such start may have missed as much."], "members": [{"member": "AlN", "note": "It has left its phase, as it was cut, and its middle fits the layered hexagonal (P6₃/mmc) crystal.", "r²SCAN+rVV10": 711.3, "r²SCAN": 649.3, "PBEsol": 638.8, "LDA": 645.5, "one-shot HSE06": 616.0, "HSE06": 614.9}, {"member": "GaN", "note": "It has left its phase, as it was cut, and its middle fits the layered hexagonal (P6₃/mmc) crystal.", "r²SCAN+rVV10": 779.4, "r²SCAN": 703.1, "PBEsol": 652.4, "LDA": 684.0, "one-shot HSE06": 637.2, "HSE06": 636.2}, {"member": "ZnO", "note": "It has left its phase, as it was cut, and its middle fits the layered hexagonal (P6₃/mmc) crystal.", "r²SCAN+rVV10": 446.3, "r²SCAN": 387.6, "PBEsol": 345.5, "LDA": 356.3, "one-shot HSE06": 343.7, "HSE06": 344.1}], "agreement": {"margin": 3.0, "all methods": {"on_each_member's_sign": {"agree": 3, "disagree": 0}, "on_each_pair's_order": {"agree": 3, "disagree": 0}}, "r²SCAN against r²SCAN+rVV10": {"on_each_member's_sign": {"agree": 3, "disagree": 0}, "on_each_pair's_order": {"agree": 3, "disagree": 0}, "mean_difference": -65.7, "mean_absolute_difference_as_percent_of_the_mean_size": 10.2, "mean_absolute_difference_in_changes_between_members_as_percent_of_their_mean_size": 5.3}, "PBEsol against r²SCAN+rVV10": {"on_each_member's_sign": {"agree": 3, "disagree": 0}, "on_each_pair's_order": {"agree": 3, "disagree": 0}, "mean_difference": -100.0, "mean_absolute_difference_as_percent_of_the_mean_size": 15.5, "mean_absolute_difference_in_changes_between_members_as_percent_of_their_mean_size": 16.4}, "LDA against r²SCAN+rVV10": {"on_each_member's_sign": {"agree": 3, "disagree": 0}, "on_each_pair's_order": {"agree": 3, "disagree": 0}, "mean_difference": -83.7, "mean_absolute_difference_as_percent_of_the_mean_size": 13.0, "mean_absolute_difference_in_changes_between_members_as_percent_of_their_mean_size": 8.9}, "one-shot HSE06 against r²SCAN+rVV10": {"on_each_member's_sign": {"agree": 3, "disagree": 0}, "on_each_pair's_order": {"agree": 3, "disagree": 0}, "mean_difference": -113.0, "mean_absolute_difference_as_percent_of_the_mean_size": 17.6, "mean_absolute_difference_in_changes_between_members_as_percent_of_their_mean_size": 14.1}, "HSE06 against r²SCAN+rVV10": {"on_each_member's_sign": {"agree": 3, "disagree": 0}, "on_each_pair's_order": {"agree": 3, "disagree": 0}, "mean_difference": -114.0, "mean_absolute_difference_as_percent_of_the_mean_size": 17.6, "mean_absolute_difference_in_changes_between_members_as_percent_of_their_mean_size": 14.0}}}, {"quantity": "the film's gap, in eV", "methods_and_checks": ["Single points, in VASP unless another code is named, on r²SCAN+rVV10 structures that the learned potential PET-MAD searched, at 0 K with static nuclei. One-shot HSE06 is HSE06's energy and levels on r²SCAN+rVV10's orbitals, without self-consistency. The crystals' ionisation energies in HSE06, one-shot or self-consistent, against 9 from photoemission on oxides and GaN: 7% off on average (our mark is 10%), and 3 are too large in size; the changes between them are 71% off (mark 50%), and 24 of 27 go the right way. This missed our marks. A search with twice the effort, from another seed, found a lower form, by over 0.02 J/m², in 0 of 40 bare films that keep their phase. The largest gain was 0.00 J/m², or 0% of their mean surface energy. The records give the forms so found, but a film with no such start may have missed as much. One-shot gaps are wider than self-consistent ones by 10% in TiO2, 32% in CeO2, and within 5% of them in our other compounds that had both."], "members": [{"member": "AlN", "note": "It has left its phase, as it was cut, and its middle fits the layered hexagonal (P6₃/mmc) crystal.", "r²SCAN+rVV10": 4.49, "one-shot HSE06": 5.12, "HSE06": 5.1}, {"member": "GaN", "note": "It has left its phase, as it was cut, and its middle fits the layered hexagonal (P6₃/mmc) crystal.", "r²SCAN+rVV10": 2.81, "one-shot HSE06": 3.68, "HSE06": 3.68}, {"member": "ZnO", "note": "It has left its phase, as it was cut, and its middle fits the layered hexagonal (P6₃/mmc) crystal.", "r²SCAN+rVV10": 1.71, "one-shot HSE06": 3.17, "HSE06": 3.07}], "agreement": {"margin": 0.05, "all methods": {"on_each_member's_sign": {"agree": 3, "disagree": 0}, "on_each_pair's_order": {"agree": 3, "disagree": 0}}, "one-shot HSE06 against r²SCAN+rVV10": {"on_each_member's_sign": {"agree": 3, "disagree": 0}, "on_each_pair's_order": {"agree": 3, "disagree": 0}, "mean_difference": 0.987, "mean_absolute_difference_as_percent_of_the_mean_size": 32.9, "mean_absolute_difference_in_changes_between_members_as_percent_of_their_mean_size": 29.9}, "HSE06 against r²SCAN+rVV10": {"on_each_member's_sign": {"agree": 3, "disagree": 0}, "on_each_pair's_order": {"agree": 3, "disagree": 0}, "mean_difference": 0.947, "mean_absolute_difference_as_percent_of_the_mean_size": 31.5, "mean_absolute_difference_in_changes_between_members_as_percent_of_their_mean_size": 27.0}}}, {"quantity": "the vacuum's level beside the polarisation's negative face, over that beside its positive one, in eV", "methods_and_checks": ["Single points, in VASP unless another code is named, on r²SCAN+rVV10 structures that the learned potential PET-MAD searched, at 0 K with static nuclei. One-shot HSE06 is HSE06's energy and levels on r²SCAN+rVV10's orbitals, without self-consistency. It hasn't been checked against measurements. A search with twice the effort, from another seed, found a lower form, by over 0.02 J/m², in 0 of 40 bare films that keep their phase. The largest gain was 0.00 J/m², or 0% of their mean surface energy. The records give the forms so found, but a film with no such start may have missed as much."], "members": [{"member": "AlN", "note": "It has left its phase, as it was cut, and its middle fits the layered hexagonal (P6₃/mmc) crystal.", "r²SCAN+rVV10": 0.0, "r²SCAN": 0.0, "PBEsol": 0.0, "LDA": 0.0}, {"member": "GaN", "note": "It has left its phase, as it was cut, and its middle fits the layered hexagonal (P6₃/mmc) crystal.", "r²SCAN+rVV10": 0.0, "r²SCAN": 0.0, "PBEsol": 0.0, "LDA": 0.0}, {"member": "ZnO", "note": "It has left its phase, as it was cut, and its middle fits the layered hexagonal (P6₃/mmc) crystal.", "r²SCAN+rVV10": 0.01, "r²SCAN": 0.01, "PBEsol": 0.01, "LDA": 0.01}], "agreement": {"margin": 0.05, "all methods": {"on_each_member's_sign": {"agree": 0, "disagree": 0, "too_close_to_tell": 3}, "on_each_pair's_order": {"agree": 0, "disagree": 0, "too_close_to_tell": 3}}, "r²SCAN against r²SCAN+rVV10": {"on_each_member's_sign": {"agree": 0, "disagree": 0, "too_close_to_tell": 3}, "on_each_pair's_order": {"agree": 0, "disagree": 0, "too_close_to_tell": 3}, "mean_difference": 0.0, "mean_absolute_difference_as_percent_of_the_mean_size": null, "mean_absolute_difference_in_changes_between_members_as_percent_of_their_mean_size": null}, "PBEsol against r²SCAN+rVV10": {"on_each_member's_sign": {"agree": 0, "disagree": 0, "too_close_to_tell": 3}, "on_each_pair's_order": {"agree": 0, "disagree": 0, "too_close_to_tell": 3}, "mean_difference": 0.0, "mean_absolute_difference_as_percent_of_the_mean_size": null, "mean_absolute_difference_in_changes_between_members_as_percent_of_their_mean_size": null}, "LDA against r²SCAN+rVV10": {"on_each_member's_sign": {"agree": 0, "disagree": 0, "too_close_to_tell": 3}, "on_each_pair's_order": {"agree": 0, "disagree": 0, "too_close_to_tell": 3}, "mean_difference": 0.0, "mean_absolute_difference_as_percent_of_the_mean_size": null, "mean_absolute_difference_in_changes_between_members_as_percent_of_their_mean_size": null}}}]}